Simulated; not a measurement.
{"formula": "Ag7Zr6F31", "space_group": "R-3", "property": "infrared spectrum", "method": {"name": "r²SCAN, from the harmonic vibrations at Γ and the Born charges", "program": "dft", "known_error": "In our tests of r²SCAN on 200 measured infrared and Raman lines of 41 crystals, half of the frequencies were within 1.6% and nine in ten within 7%, soft ones worst, but no intensity was compared with a measurement."}, "notes": ["By symmetry, the optical modes are 21Ag + 21Eg, seen in Raman spectra alone; and 22Au + 22Eu, seen in infrared spectra alone.", "Only a few kinds of bond are examined in naming a mode's motion, so it may also stretch others.", "An imaginary frequency means that in r²SCAN the crystal would distort along that vibration.", "The lines are at their harmonic, transverse frequencies, and a negative one is imaginary. Stability away from Γ wasn't calculated. Intensities are areas, averaged over directions and for a mole of the formula as it's written. A relative one has the largest as 100, and is null where symmetry forbids the line. Brackets give the direction of the field that is absorbed. Only the main shares of the kinetic energy are given.", "The remaining notes are on the crystal's structure and ground state.", "r²SCAN puts Cu's and Ag's filled d levels too high, so such a compound's gap is typically 1 to 2 eV too narrow, and can close."], "caution": "Some of these results are doubtful; see the notes after them.", "structure": {"cell": {"a": 13.959, "c": 9.751}, "sites": [["Ag", "3a", 0, 0, 0], ["Ag", "18f", 0.0287, 0.4453, 0.6568], ["Zr", "18f", 0.0541, 0.8661, 0.3292], ["F", "3b", 0, 0, 0.5], ["F", "18f", 0.0229, 0.4475, 0.9261], ["F", "18f", 0.0363, 0.9108, 0.7174], ["F", "18f", 0.0413, 0.429, 0.4032], ["F", "18f", 0.048, 0.2104, 0.4976], ["F", "18f", 0.0547, 0.8752, 0.1175]], "relaxed_in": "r²SCAN", "starting_structure": "a measured one from the Crystallography Open Database"}, "values": {"infrared_active_lines": 44, "strongest_line_cm-1": null, "as_calculated_for_the_unstable_structure": {"strongest_line_cm-1": 394, "its_intensity_km_per_mol": 2019, "total_intensity_km_per_mol": 15486, "highest_polar_longitudinal_frequency_cm-1": 597, "lines": [{"frequency_cm-1": -114, "symmetry": "Eu (⊥ c)", "relative_intensity": 37, "raman_active": false, "kinetic_energy": "F 73%, Zr 25%"}, {"frequency_cm-1": -112, "symmetry": "Au (∥ c)", "relative_intensity": 14, "raman_active": false, "kinetic_energy": "F 74%, Zr 25%"}, {"frequency_cm-1": 60, "symmetry": "Au (∥ c)", "relative_intensity": 0, "raman_active": false, "kinetic_energy": "Ag 96%"}, {"frequency_cm-1": 61, "symmetry": "Eg", "relative_intensity": null, "raman_active": true, "kinetic_energy": "Ag 85%"}, {"frequency_cm-1": 64, "symmetry": "Au (∥ c)", "relative_intensity": 0, "raman_active": false, "kinetic_energy": "Ag 91%"}, {"frequency_cm-1": 65, "symmetry": "Ag", "relative_intensity": null, "raman_active": true, "kinetic_energy": "Ag 88%"}, {"frequency_cm-1": 66, "symmetry": "Eu (⊥ c)", "relative_intensity": 0, "raman_active": false, "kinetic_energy": "Ag 87%"}, {"frequency_cm-1": 74, "symmetry": "Ag", "relative_intensity": null, "raman_active": true, "kinetic_energy": "Ag 94%"}, {"frequency_cm-1": 77, "symmetry": "Eu (⊥ c)", "relative_intensity": 0, "raman_active": false, "kinetic_energy": "Ag 91%"}, {"frequency_cm-1": 79, "symmetry": "Eg", "relative_intensity": null, "raman_active": true, "kinetic_energy": "Ag 77%"}, {"frequency_cm-1": 84, "symmetry": "Au (∥ c)", "relative_intensity": 0, "raman_active": false, "kinetic_energy": "Ag 82%"}, {"frequency_cm-1": 84, "symmetry": "Ag", "relative_intensity": null, "raman_active": true, "kinetic_energy": "Ag 91%"}, {"frequency_cm-1": 86, "symmetry": "Eg", "relative_intensity": null, "raman_active": true, "kinetic_energy": "Ag 80%"}, {"frequency_cm-1": 88, "symmetry": "Eu (⊥ c)", "relative_intensity": 1, "raman_active": false, "kinetic_energy": "Ag 81%"}, {"frequency_cm-1": 104, "symmetry": "Eu (⊥ c)", "relative_intensity": 5, "raman_active": false, "kinetic_energy": "Ag 70%, F 16%"}, {"frequency_cm-1": 111, "symmetry": "Eg", "relative_intensity": null, "raman_active": true, "kinetic_energy": "F 69%, Ag 20%"}, {"frequency_cm-1": 117, "symmetry": "Au (∥ c)", "relative_intensity": 9, "raman_active": false, "kinetic_energy": "Ag 58%, F 23%, Zr 19%"}, {"frequency_cm-1": 128, "symmetry": "Eg", "relative_intensity": null, "raman_active": true, "kinetic_energy": "F 68%, Zr 17%"}, {"frequency_cm-1": 131, "symmetry": "Ag", "relative_intensity": null, "raman_active": true, "kinetic_energy": "F 58%, Zr 33%"}, {"frequency_cm-1": 141, "symmetry": "Au (∥ c)", "relative_intensity": 3, "raman_active": false, "kinetic_energy": "F 68%, Zr 18%"}, {"frequency_cm-1": 147, "symmetry": "Eu (⊥ c)", "relative_intensity": 0, "raman_active": false, "kinetic_energy": "F 70%, Zr 17%"}, {"frequency_cm-1": 148, "symmetry": "Ag", "relative_intensity": null, "raman_active": true, "kinetic_energy": "F 92%"}, {"frequency_cm-1": 153, "symmetry": "Eu (⊥ c)", "relative_intensity": 8, "raman_active": false, "kinetic_energy": "F 79%"}, {"frequency_cm-1": 157, "symmetry": "Eg", "relative_intensity": null, "raman_active": true, "kinetic_energy": "F 55%, Zr 30%"}, {"frequency_cm-1": 161, "symmetry": "Ag", "relative_intensity": null, "raman_active": true, "kinetic_energy": "F 78%"}, {"frequency_cm-1": 167, "symmetry": "Eg", "relative_intensity": null, "raman_active": true, "kinetic_energy": "F 74%, Zr 24%"}, {"frequency_cm-1": 171, "symmetry": "Au (∥ c)", "relative_intensity": 3, "raman_active": false, "kinetic_energy": "F 87%"}, {"frequency_cm-1": 176, "symmetry": "Eu (⊥ c)", "relative_intensity": 18, "raman_active": false, "kinetic_energy": "F 85%"}, {"frequency_cm-1": 180, "symmetry": "Au (∥ c)", "relative_intensity": 0, "raman_active": false, "kinetic_energy": "F 78%, Zr 22%"}, {"frequency_cm-1": 184, "symmetry": "Ag", "relative_intensity": null, "raman_active": true, "kinetic_energy": "F 75%, Zr 20%"}, {"frequency_cm-1": 190, "symmetry": "Eu (⊥ c)", "relative_intensity": 12, "raman_active": false, "kinetic_energy": "F 83%"}, {"frequency_cm-1": 202, "symmetry": "Eg", "relative_intensity": null, "raman_active": true, "kinetic_energy": "F 66%, Zr 32%"}, {"frequency_cm-1": 203, "symmetry": "Au (∥ c)", "relative_intensity": 1, "raman_active": false, "kinetic_energy": "F 67%, Zr 31%"}, {"frequency_cm-1": 212, "symmetry": "Eu (⊥ c)", "relative_intensity": 2, "raman_active": false, "kinetic_energy": "F 80%, Zr 18%"}, {"frequency_cm-1": 214, "symmetry": "Eg", "relative_intensity": null, "raman_active": true, "kinetic_energy": "F 75%, Zr 23%"}, {"frequency_cm-1": 223, "symmetry": "Ag", "relative_intensity": null, "raman_active": true, "kinetic_energy": "F 63%, Zr 36%"}, {"frequency_cm-1": 223, "symmetry": "Au (∥ c)", "relative_intensity": 5, "raman_active": false, "kinetic_energy": "F 95%"}, {"frequency_cm-1": 235, "symmetry": "Eg", "relative_intensity": null, "raman_active": true, "kinetic_energy": "F 78%, Zr 21%"}, {"frequency_cm-1": 236, "symmetry": "Ag", "relative_intensity": null, "raman_active": true, "kinetic_energy": "F 70%, Zr 28%"}, {"frequency_cm-1": 237, "symmetry": "Eu (⊥ c)", "relative_intensity": 22, "raman_active": false, "kinetic_energy": "F 94%"}, {"frequency_cm-1": 248, "symmetry": "Au (∥ c)", "relative_intensity": 10, "raman_active": false, "kinetic_energy": "F 86%"}, {"frequency_cm-1": 253, "symmetry": "Eu (⊥ c)", "relative_intensity": 71, "raman_active": false, "kinetic_energy": "F 89%"}, {"frequency_cm-1": 256, "symmetry": "Eg", "relative_intensity": null, "raman_active": true, "kinetic_energy": "F 81%, Zr 19%"}, {"frequency_cm-1": 258, "symmetry": "Ag", "relative_intensity": null, "raman_active": true, "kinetic_energy": "F 92%"}, {"frequency_cm-1": 265, "symmetry": "Eu (⊥ c)", "relative_intensity": 90, "raman_active": false, "kinetic_energy": "F 86%"}, {"frequency_cm-1": 266, "symmetry": "Eg", "relative_intensity": null, "raman_active": true, "kinetic_energy": "F 91%"}, {"frequency_cm-1": 274, "symmetry": "Ag", "relative_intensity": null, "raman_active": true, "kinetic_energy": "F 77%, Zr 22%"}, {"frequency_cm-1": 281, "symmetry": "Ag", "relative_intensity": null, "raman_active": true, "kinetic_energy": "F 68%, Zr 31%"}, {"frequency_cm-1": 282, "symmetry": "Au (∥ c)", "relative_intensity": 30, "raman_active": false, "kinetic_energy": "F 87%", "motion": "stretches Zr–F"}, {"frequency_cm-1": 299, "symmetry": "Eu (⊥ c)", "relative_intensity": 14, "raman_active": false, "kinetic_energy": "F 92%"}, {"frequency_cm-1": 301, "symmetry": "Ag", "relative_intensity": null, "raman_active": true, "kinetic_energy": "F 86%"}, {"frequency_cm-1": 302, "symmetry": "Au (∥ c)", "relative_intensity": 12, "raman_active": false, "kinetic_energy": "F 95%"}, {"frequency_cm-1": 305, "symmetry": "Eg", "relative_intensity": null, "raman_active": true, "kinetic_energy": "F 90%"}, {"frequency_cm-1": 307, "symmetry": "Au (∥ c)", "relative_intensity": 5, "raman_active": false, "kinetic_energy": "F 72%, Zr 27%"}, {"frequency_cm-1": 317, "symmetry": "Au (∥ c)", "relative_intensity": 21, "raman_active": false, "kinetic_energy": "F 89%"}, {"frequency_cm-1": 324, "symmetry": "Eu (⊥ c)", "relative_intensity": 16, "raman_active": false, "kinetic_energy": "F 74%, Zr 26%"}, {"frequency_cm-1": 333, "symmetry": "Eg", "relative_intensity": null, "raman_active": true, "kinetic_energy": "F 95%"}, {"frequency_cm-1": 333, "symmetry": "Eu (⊥ c)", "relative_intensity": 7, "raman_active": false, "kinetic_energy": "F 85%, Zr 15%"}, {"frequency_cm-1": 335, "symmetry": "Ag", "relative_intensity": null, "raman_active": true, "kinetic_energy": "F 94%"}, {"frequency_cm-1": 336, "symmetry": "Au (∥ c)", "relative_intensity": 0, "raman_active": false, "kinetic_energy": "F 90%"}, {"frequency_cm-1": 355, "symmetry": "Ag", "relative_intensity": null, "raman_active": true, "kinetic_energy": "F 98%"}, {"frequency_cm-1": 358, "symmetry": "Eg", "relative_intensity": null, "raman_active": true, "kinetic_energy": "F 88%"}, {"frequency_cm-1": 363, "symmetry": "Au (∥ c)", "relative_intensity": 12, "raman_active": false, "kinetic_energy": "F 88%", "motion": "stretches Zr–F"}, {"frequency_cm-1": 370, "symmetry": "Eg", "relative_intensity": null, "raman_active": true, "kinetic_energy": "F 75%, Zr 24%", "motion": "stretches Zr–F"}, {"frequency_cm-1": 370, "symmetry": "Au (∥ c)", "relative_intensity": 0, "raman_active": false, "kinetic_energy": "F 99%"}, {"frequency_cm-1": 370, "symmetry": "Eu (⊥ c)", "relative_intensity": 4, "raman_active": false, "kinetic_energy": "F 98%"}, {"frequency_cm-1": 373, "symmetry": "Eu (⊥ c)", "relative_intensity": 5, "raman_active": false, "kinetic_energy": "F 90%", "motion": "stretches Zr–F"}, {"frequency_cm-1": 378, "symmetry": "Ag", "relative_intensity": null, "raman_active": true, "kinetic_energy": "F 93%", "motion": "stretches Zr–F"}, {"frequency_cm-1": 380, "symmetry": "Ag", "relative_intensity": null, "raman_active": true, "kinetic_energy": "F 77%, Zr 23%", "motion": "stretches Zr–F"}, {"frequency_cm-1": 387, "symmetry": "Eg", "relative_intensity": null, "raman_active": true, "kinetic_energy": "F 98%", "motion": "stretches Zr–F"}, {"frequency_cm-1": 394, "symmetry": "Eu (⊥ c)", "relative_intensity": 100, "raman_active": false, "kinetic_energy": "F 89%", "motion": "stretches Zr–F"}, {"frequency_cm-1": 400, "symmetry": "Au (∥ c)", "relative_intensity": 42, "raman_active": false, "kinetic_energy": "F 77%, Zr 22%", "motion": "stretches Zr–F"}, {"frequency_cm-1": 407, "symmetry": "Ag", "relative_intensity": null, "raman_active": true, "kinetic_energy": "F 87%", "motion": "stretches Zr–F"}, {"frequency_cm-1": 408, "symmetry": "Eg", "relative_intensity": null, "raman_active": true, "kinetic_energy": "F 83%, Zr 17%", "motion": "stretches Zr–F"}, {"frequency_cm-1": 415, "symmetry": "Au (∥ c)", "relative_intensity": 77, "raman_active": false, "kinetic_energy": "F 90%", "motion": "stretches Zr–F"}, {"frequency_cm-1": 421, "symmetry": "Eu (⊥ c)", "relative_intensity": 53, "raman_active": false, "kinetic_energy": "F 85%", "motion": "stretches Zr–F"}, {"frequency_cm-1": 433, "symmetry": "Eg", "relative_intensity": null, "raman_active": true, "kinetic_energy": "F 92%", "motion": "stretches Zr–F"}, {"frequency_cm-1": 436, "symmetry": "Eu (⊥ c)", "relative_intensity": 6, "raman_active": false, "kinetic_energy": "F 83%, Zr 17%", "motion": "stretches Zr–F"}, {"frequency_cm-1": 448, "symmetry": "Au (∥ c)", "relative_intensity": 1, "raman_active": false, "kinetic_energy": "F 90%", "motion": "stretches Zr–F"}, {"frequency_cm-1": 448, "symmetry": "Ag", "relative_intensity": null, "raman_active": true, "kinetic_energy": "F 94%", "motion": "stretches Zr–F"}, {"frequency_cm-1": 451, "symmetry": "Eg", "relative_intensity": null, "raman_active": true, "kinetic_energy": "F 91%", "motion": "stretches Zr–F"}, {"frequency_cm-1": 451, "symmetry": "Ag", "relative_intensity": null, "raman_active": true, "kinetic_energy": "F 93%", "motion": "stretches Zr–F"}, {"frequency_cm-1": 512, "symmetry": "Ag", "relative_intensity": null, "raman_active": true, "kinetic_energy": "F 84%, Zr 15%", "motion": "stretches Zr–F"}, {"frequency_cm-1": 559, "symmetry": "Au (∥ c)", "relative_intensity": 10, "raman_active": false, "kinetic_energy": "F 96%", "motion": "stretches Zr–F"}, {"frequency_cm-1": 572, "symmetry": "Eu (⊥ c)", "relative_intensity": 37, "raman_active": false, "kinetic_energy": "F 95%", "motion": "stretches Zr–F"}, {"frequency_cm-1": 577, "symmetry": "Eg", "relative_intensity": null, "raman_active": true, "kinetic_energy": "F 97%", "motion": "stretches Zr–F"}]}}, "ground_state": {"method": "r²SCAN", "program": "dft", "energy_above_hull_meV_per_atom": 0, "magnetic_order": "none"}, "notes_on_the_results": {"notes": ["The second strongest line, at 265 cm⁻¹, is 90% as strong as the strongest, so a small error could make them change places. No line or strength counts as a value, since the structure is unstable.", "The Born charges, as means over directions and each element's atoms, are 1.44 for Ag, 5.12 for Zr and −1.32 for F. A line's dipole needn't follow from the mean Born charges, since their principal values run from −2.49 to −0.73 for F."]}, "run_times": {"this_property": ["r²SCAN DFPT Γ-point phonons, permittivity and Born charges with their ground state (44 atoms, 3×3×3 k-mesh, further k-points of its own for the field's response): 3.8 min on 16 vCPUs (AMD EPYC)."]}}